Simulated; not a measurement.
{"material": "amorphous SiO₂/largely crystalline HfO₂ with an oxide layer of 75% B and 25% La", "family": "dipole layers between amorphous silica and largely crystalline hafnia", "design": {"dopant": "B", "codopant": "La", "share": 25}, "added_cations_1e14_per_cm2": {"B": 5.44, "La": 1.81}, "method": "Learned potentials made this structure. NEP89 quenched the two films, and PET-MAD relaxed them, and then, with every mass set to 25 u, melted the middle of the stack at 5000 K, held it at 3200 K for 4.5 ps, cooled it to 1400 K in 9 ps and then to 100 K, and relaxed it. r²SCAN at 500 eV (PAW, Γ point, dipole correction) then relaxed it for up to 12 steps, towards 0.12 eV/Å. Atoms tagged 0 stayed where the potentials put them, and those tagged 2 moved as one body. The undoped stacks' and crystalline oxides' values were calculated beforehand in the DFT code, with the same PAW files. A threshold shift is the vacuum step of a blank, which is the same stack with a layer of HfO₂, less this stack's.", "check_against_measurements": "This method missed its check: for six elements, differences between mean shifts were 0.32 V off, where 0.25 was allowed and predicting no change gives 0.44. That supports a large change's direction, and not its size. The other quantities are unchecked.", "limits": "There is no silicon channel, gate metal or fixed charge, and the layer was put at the interface by hand. The potentials have no explicit long-range electrostatics. PET-MAD's energies favour large dipoles more than r²SCAN's do, so it probably exaggerates differences between layers. The slab's free faces can set its gap. The melt's height is fixed by an assumed volume for each oxide, which the added thickness mostly repeats.", "note": "This is one small glass. Its step scatters from glass to glass by 0.6 to 1.2 V, depending on the layer, so only the mean of many is a prediction. A state's shares are as the DFT code divides it among the atoms, and another division would give other shares.", "zero_of_the_shifts": "The blank only adds HfO₂ to HfO₂, which should shift nothing, yet its vacuum step lies 0.26 ± 0.05 V from that of the stack with no layer, for an unknown cause. So the zero of these shifts is unsure by about that much, and those from the blank were mostly more negative than the measured ones.", "threshold_shift_of_all_cells_V": {"mean": -0.348, "standard_error": 0.078, "cells": 126, "mean_from_the_stack_with_no_layer": -0.085}, "r2SCAN": {"vacuum_step_hafnia_less_silica_eV": -1.741, "slab_gap_eV": 3.971, "highest_filled_state_shares": {"O": 0.95, "Si": 0.03, "Hf": 0.0, "B": 0.01, "La": 0.01}, "lowest_empty_state_shares": {"O": 0.4, "Si": 0.0, "Hf": 0.6, "B": 0.0, "La": 0.0}, "threshold_shift_V": 0.241, "largest_force_left_eV_per_angstrom": 0.085, "dopants": {"B": {"effective_coordination_number": 3.13, "oxygen_bond_angstrom": 1.385, "share_of_its_oxygens_on_Si": 0.65, "share_of_its_oxygens_on_Hf": 0.24}, "La": {"effective_coordination_number": 4.4, "oxygen_bond_angstrom": 2.379, "share_of_its_oxygens_on_Si": 0.6, "share_of_its_oxygens_on_Hf": 0.6}}, "Si_O_Si_bridges": 37, "oxygens_on_one_Si": 22, "O_O_bonds": 0}, "structure_from_the_learned_potentials": {"cell_angstrom": [10.5, 10.5, 29.0], "elements": "O Si O O O O Si O O O Si O O O Si O O Si O Si O Si O O O Si O Si Si O Si Si O O O O Si O O O O O Si O O O O O Si Si Si Si O O O O O O O O Si O O Si Si Si O O Si O Si O O Hf O Hf Hf Hf Hf O Hf O Hf Hf O O Hf O Hf O Hf O Hf O O Hf O O O Hf O Hf O O O O O O O O O O Hf O O O O O O O O O O O Hf Hf Hf O Hf O O Hf O O O O Hf O Hf O Hf O O O B O La La O O B O O B B O O O O B O O O B", "tags": "01010000100110100100010101110100001000111101111011010101101111101001001111221122122112121211222211111221222112212122211112221221111212111222212111111111111111111111", "positions_angstrom": [[2.121, 7.28, 5.324], [6.517, 9.53, 9.726], [10.264, 1.556, 8.059], [2.652, 2.307, 12.206], [2.691, 8.242, 7.813], [8.355, 8.876, 6.878], [4.831, 10.38, 6.208], [0.05, 10.174, 6.098], [5.757, 1.522, 11.769], [6.27, 8.581, 8.446], [0.687, 0.964, 6.835], [1.526, 2.608, 9.917], [9.787, 3.698, 9.682], [10.127, 7.461, 5.695], [2.582, 6.103, 15.469], [0.096, 8.623, 8.111], [5.405, 4.219, 6.474], [5.341, 4.466, 9.997], [1.073, 3.748, 7.664], [0.381, 2.865, 8.818], [3.674, 9.359, 5.629], [6.791, 1.816, 10.569], [3.021, 3.514, 5.801], [7.951, 9.12, 10.398], [0.8, 4.905, 5.34], [4.322, 10.183, 17.197], [0.803, 0.172, 16.225], [2.952, 2.5, 10.648], [0.868, 6.426, 5.908], [5.741, 5.352, 11.311], [1.425, 3.586, 6.088], [3.498, 0.993, 8.43], [4.831, 1.484, 5.734], [4.603, 10.494, 7.8], [4.338, 9.077, 16.081], [6.742, 6.724, 6.717], [9.913, 8.779, 6.648], [4.023, 2.496, 8.032], [3.482, 1.056, 10.032], [0.421, 5.427, 11.445], [9.854, 3.247, 12.395], [6.441, 3.249, 9.854], [6.857, 8.356, 6.96], [2.641, 7.154, 14.231], [1.172, 7.831, 12.541], [8.295, 4.984, 11.332], [5.363, 9.268, 10.818], [1.055, 6.288, 7.526], [3.131, 1.567, 13.55], [7.11, 5.765, 12.069], [1.317, 7.613, 8.416], [0.553, 7.038, 11.288], [0.813, 2.128, 5.685], [8.241, 1.649, 11.329], [2.126, 0.716, 7.578], [2.855, 9.972, 18.06], [6.954, 3.593, 15.615], [6.137, 9.443, 5.964], [6.708, 0.634, 9.441], [1.47, 7.328, 9.984], [9.752, 4.319, 11.194], [7.526, 1.335, 16.06], [3.9, 3.786, 10.368], [5.452, 5.758, 7.087], [8.84, 2.0, 12.814], [3.242, 7.932, 6.296], [4.287, 6.706, 6.48], [9.777, 1.181, 13.804], [4.372, 2.923, 6.489], [5.309, 5.519, 8.694], [7.805, 4.883, 15.045], [7.029, 5.519, 13.689], [6.105, 4.649, 18.109], [7.779, 5.974, 18.262], [2.542, 3.445, 21.655], [4.292, 4.859, 22.141], [4.42, 5.766, 18.135], [9.533, 3.23, 19.455], [4.292, 10.106, 22.154], [6.046, 5.971, 21.861], [6.03, 8.608, 19.517], [9.541, 3.442, 21.659], [0.792, 4.857, 22.141], [2.635, 8.693, 19.63], [1.848, 1.175, 14.474], [2.542, 0.719, 21.858], [9.496, 8.515, 19.508], [4.291, 8.733, 23.626], [0.856, 0.648, 18.22], [7.788, 3.484, 23.614], [5.509, 10.212, 12.527], [3.803, 0.145, 13.301], [9.543, 2.191, 23.243], [2.541, 8.693, 21.671], [4.288, 3.487, 23.612], [0.793, 10.105, 22.154], [9.707, 1.897, 17.768], [6.093, 7.232, 17.906], [5.876, 10.068, 17.961], [0.596, 5.924, 18.172], [9.508, 4.595, 17.968], [7.794, 4.857, 22.144], [0.792, 6.291, 23.672], [9.503, 9.912, 18.054], [4.292, 1.048, 23.671], [6.039, 3.447, 21.657], [6.04, 8.694, 21.671], [0.795, 2.116, 19.732], [7.827, 4.572, 19.992], [0.793, 1.047, 23.673], [0.795, 3.486, 23.612], [3.98, 3.527, 16.619], [2.542, 7.438, 23.25], [4.317, 2.441, 18.773], [7.798, 6.291, 23.674], [9.542, 0.714, 21.863], [6.044, 0.72, 21.86], [1.289, 6.394, 16.366], [7.746, 7.361, 19.803], [0.674, 4.62, 19.965], [0.98, 7.447, 19.433], [9.543, 5.969, 21.856], [9.54, 8.691, 21.67], [4.292, 6.292, 23.67], [5.998, 3.337, 19.574], [7.791, 10.105, 22.156], [6.042, 2.195, 23.242], [9.443, 7.157, 17.992], [2.44, 3.404, 19.496], [7.594, 2.101, 19.226], [0.83, 9.914, 19.94], [2.543, 2.196, 23.24], [4.364, 9.749, 20.15], [2.541, 5.971, 21.856], [4.311, 4.6, 20.05], [2.244, 2.232, 17.705], [7.891, 0.623, 17.914], [7.792, 1.046, 23.676], [9.544, 7.437, 23.25], [0.792, 8.732, 23.626], [6.044, 7.44, 23.252], [7.725, 9.877, 19.887], [7.787, 8.731, 23.628], [7.608, 6.064, 16.138], [3.737, 2.293, 17.383], [9.59, 7.631, 11.046], [0.024, 2.62, 15.4], [5.923, 7.713, 15.337], [7.372, 7.347, 11.851], [4.029, 6.263, 16.212], [3.544, 3.579, 15.327], [4.069, 7.334, 19.34], [4.231, 1.189, 16.684], [7.293, 2.34, 15.152], [8.302, 8.027, 11.108], [3.96, 2.669, 14.4], [6.49, 9.251, 13.864], [2.494, 5.022, 18.277], [2.579, 4.52, 14.955], [1.392, 10.454, 15.032], [9.319, 4.432, 14.842], [1.503, 9.26, 14.399], [7.519, 2.272, 13.783], [1.768, 8.102, 13.736]]}, "structure_after_r2SCAN": {"cell_angstrom": [10.5, 10.5, 29.0], "elements": "O Si O O O O Si O O O Si O O O Si O O Si O Si O Si O O O Si O Si Si O Si Si O O O O Si O O O O O Si O O O O O Si Si Si Si O O O O O O O O Si O O Si Si Si O O Si O Si O O Hf O Hf Hf Hf Hf O Hf O Hf Hf O O Hf O Hf O Hf O Hf O O Hf O O O Hf O Hf O O O O O O O O O O Hf O O O O O O O O O O O Hf Hf Hf O Hf O O Hf O O O O Hf O Hf O Hf O O O B O La La O O B O O B B O O O O B O O O B", "tags": "01010000100110100100010101110100001000111101111011010101101111101001001111221122122112121211222211111221222112212122211112221221111212111222212111111111111111111111", "positions_angstrom": [[2.121, 7.28, 5.324], [6.479, 9.573, 9.696], [10.264, 1.556, 8.059], [2.611, 2.372, 12.178], [2.691, 8.242, 7.813], [8.355, 8.876, 6.878], [4.831, 10.38, 6.208], [0.05, 10.174, 6.098], [5.743, 1.577, 11.725], [6.27, 8.581, 8.446], [0.687, 0.964, 6.835], [1.516, 2.597, 9.906], [9.8, 3.722, 9.691], [10.127, 7.461, 5.695], [2.397, 6.21, 15.332], [0.096, 8.623, 8.111], [5.405, 4.219, 6.474], [5.316, 4.47, 9.973], [1.073, 3.748, 7.664], [0.381, 2.865, 8.818], [3.674, 9.359, 5.629], [6.767, 1.848, 10.508], [3.021, 3.514, 5.801], [7.912, 9.201, 10.39], [0.8, 4.905, 5.34], [4.154, 10.333, 17.073], [0.608, 0.306, 16.125], [2.94, 2.517, 10.626], [0.868, 6.426, 5.908], [5.712, 5.343, 11.288], [1.425, 3.586, 6.088], [3.498, 0.993, 8.43], [4.831, 1.484, 5.734], [4.603, 10.494, 7.8], [4.202, 9.237, 15.949], [6.742, 6.724, 6.717], [9.913, 8.779, 6.648], [4.023, 2.496, 8.032], [3.484, 1.07, 10.035], [0.377, 5.458, 11.492], [9.878, 3.203, 12.389], [6.425, 3.275, 9.798], [6.857, 8.356, 6.96], [2.424, 7.258, 14.097], [0.895, 7.976, 12.479], [8.271, 4.93, 11.396], [5.295, 9.31, 10.754], [1.055, 6.288, 7.526], [3.055, 1.648, 13.533], [7.076, 5.789, 12.018], [1.317, 7.613, 8.416], [0.461, 7.061, 11.224], [0.813, 2.128, 5.685], [8.223, 1.676, 11.244], [2.126, 0.716, 7.578], [2.684, 10.11, 17.923], [6.821, 3.688, 15.493], [6.137, 9.443, 5.964], [6.662, 0.671, 9.387], [1.473, 7.317, 9.985], [9.748, 4.316, 11.214], [7.352, 1.428, 15.959], [3.873, 3.807, 10.336], [5.452, 5.758, 7.087], [8.805, 1.977, 12.732], [3.242, 7.932, 6.296], [4.287, 6.706, 6.48], [9.674, 1.1, 13.73], [4.372, 2.923, 6.489], [5.309, 5.519, 8.694], [7.681, 4.993, 14.979], [6.927, 5.65, 13.64], [5.922, 4.788, 17.996], [7.591, 6.12, 18.179], [2.351, 3.607, 21.531], [4.101, 5.021, 22.017], [4.236, 5.914, 18.027], [9.339, 3.385, 19.338], [4.1, 10.269, 22.031], [5.855, 6.133, 21.737], [5.836, 8.765, 19.398], [9.35, 3.604, 21.535], [0.6, 5.019, 22.017], [2.455, 8.856, 19.51], [1.742, 1.279, 14.416], [2.35, 0.881, 21.735], [9.319, 8.665, 19.386], [4.1, 8.895, 23.502], [0.676, 0.804, 18.113], [7.597, 3.646, 23.49], [5.403, 10.278, 12.448], [3.735, 0.231, 13.298], [9.352, 2.353, 23.119], [2.35, 8.855, 21.547], [4.097, 3.649, 23.488], [0.602, 10.267, 22.031], [9.52, 2.04, 17.663], [5.908, 7.372, 17.804], [5.694, 10.217, 17.857], [0.404, 6.074, 18.042], [9.322, 4.742, 17.861], [7.603, 5.019, 22.02], [0.6, 6.453, 23.548], [9.325, 10.057, 17.945], [4.101, 1.21, 23.547], [5.848, 3.609, 21.533], [5.848, 8.857, 21.547], [0.603, 2.282, 19.624], [7.636, 4.735, 19.884], [0.601, 1.209, 23.549], [0.604, 3.648, 23.488], [3.814, 3.695, 16.555], [2.351, 7.6, 23.126], [4.128, 2.587, 18.687], [7.606, 6.453, 23.551], [9.35, 0.876, 21.74], [5.853, 0.882, 21.737], [1.074, 6.438, 16.205], [7.559, 7.534, 19.702], [0.476, 4.789, 19.847], [0.808, 7.619, 19.275], [9.352, 6.131, 21.733], [9.349, 8.853, 21.546], [4.101, 6.454, 23.546], [5.808, 3.486, 19.459], [7.599, 10.267, 22.033], [5.851, 2.357, 23.118], [9.251, 7.305, 17.892], [2.243, 3.569, 19.376], [7.413, 2.269, 19.116], [0.652, 10.079, 19.825], [2.352, 2.358, 23.116], [4.174, 9.925, 20.027], [2.35, 6.134, 21.732], [4.13, 4.766, 19.928], [2.065, 2.384, 17.595], [7.718, 0.769, 17.829], [7.601, 1.208, 23.552], [9.352, 7.6, 23.126], [0.601, 8.895, 23.502], [5.853, 7.602, 23.128], [7.538, 10.051, 19.767], [7.596, 8.893, 23.504], [7.446, 6.161, 16.076], [3.563, 2.446, 17.296], [9.509, 7.558, 10.776], [-0.153, 2.702, 15.255], [5.78, 7.82, 15.247], [7.339, 7.352, 11.724], [3.807, 6.436, 16.126], [3.435, 3.712, 15.242], [3.887, 7.503, 19.221], [4.069, 1.348, 16.594], [7.183, 2.437, 15.045], [8.261, 8.035, 10.98], [3.876, 2.767, 14.368], [6.404, 9.321, 13.765], [2.301, 5.194, 18.185], [2.492, 4.642, 14.805], [1.218, 10.572, 14.942], [9.197, 4.567, 14.774], [1.336, 9.375, 14.333], [7.516, 2.378, 13.698], [1.546, 8.224, 13.648]]}, "run_times": ["melt and quench of 2 cells with the learned potential PET-MAD, 64 runs (164 atoms): 2,804 to 8,060 s each on 4 vCPUs (AMD EPYC, Intel Xeon).", "r²SCAN relaxation, 128 runs (164 atoms): 140 to 1,223 s each on 16 vCPUs (AMD EPYC, Intel Xeon).", "HSE06 single point, 4 runs (164 atoms): 433 to 554 s each on 16 vCPUs (AMD EPYC)."]}